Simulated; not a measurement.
{"formula": "C12H16K2N12O16Zn", "space_group": "C2/m", "property": "orbital make-up of the electronic states", "method": {"name": "r²SCAN+rVV10, with Löwdin's projections of the states", "program": "our DFT code", "known_error": "In our tests on 61 crystals, our DFT code and VASP agreed within 0.05 eV on a centre and 1 point on a share nine times in ten, but another choice of orbitals often changes a share by 10 to 60% of itself, and typically moves a centre by 0.1 eV, or by 0.3 for an early metal's d and 0.7 for a metal's p."}, "notes": ["Our DFT code projects the states on free atoms' orbitals, made orthogonal by Löwdin's method, and our own script averages over energy, so counts and shares are approximate.", "A shell's centre is the mean energy of the middle 80% of its filled states, over all its element's atoms, and its marks are the means around their 10% and 90% points. Its count includes its share of the bonds, so a formally empty shell has one too.", "In our tests against measurement (in arXiv:1505.05245 and arXiv:2007.11150), r²SCAN put the d states of Zn and Cd 1.6 to 3.2 eV too high.", "Energies are from the valence-band top, and states are counted down to −12 eV, or −17 for K 3p and Zn 3d. A shell may have gaps between its marks, so its centre is a mean and needn't be a level. Weight in a distant band can pull a mark far out, and the centre too.", "The shares of the highest filled and the lowest empty state are means over any states that are degenerate with them. Those within 0.3 eV can differ, since a flatter band nearby can outweigh that state.", "The rest of the states lies in shells that aren't named, such as most elements' outer s, or in no orbital, as between the atoms. Most metals' empty p shells aren't projected on, so their neighbours' counts and shares take in part of that weight.", "The remaining notes are on the crystal's structure and ground state.", "The gap in r²SCAN+rVV10 is typically 20 to 30% too narrow, by our tests."], "caution": "Some of these results are doubtful; see the notes after them.", "structure": {"cell": {"a": 11.671, "b": 15.881, "c": 6.767, "beta": 117.34}, "sites": [["K", "4i", 0.3541, 0, 0.1302], ["Zn", "2a", 0, 0, 0], ["C", "4g", 0, 0.3153, 0], ["C", "4h", 0, 0.3179, 0.5], ["C", "8j", 0.1021, 0.1841, 0.5092], ["C", "8j", 0.1042, 0.1808, 0.0151], ["O", "4g", 0, 0.3924, 0], ["O", "4h", 0, 0.3949, 0.5], ["O", "4i", 0.0921, 0, 0.7892], ["O", "4i", 0.1777, 0, 0.2976], ["O", "8j", 0.1983, 0.1474, 0.516], ["O", "8j", 0.2026, 0.1459, 0.0296], ["N", "4g", 0, 0.1376, 0], ["N", "4h", 0, 0.1413, 0.5], ["N", "8j", 0.1011, 0.2709, 0.5109], ["N", "8j", 0.1011, 0.2681, 0.0128], ["H", "8j", 0.0625, 0.0493, 0.6906], ["H", "8j", 0.1787, 0.2996, 0.0134], ["H", "8j", 0.1783, 0.3027, 0.5101], ["H", "8j", 0.1865, 0.0498, 0.3898]], "relaxed_in": "r²SCAN+rVV10", "starting_structure": "a measured one from the Crystallography Open Database"}, "values": {"filled_shells": {"K 3p": {"electrons_per_atom": 6.0, "centre_eV": -10.34, "lower_mark_eV": -10.5, "upper_mark_eV": -10.3}, "Zn 3d": {"electrons_per_atom": 10.0, "centre_eV": -3.45, "lower_mark_eV": -4.6, "upper_mark_eV": -1.4}, "C 2p": {"electrons_per_atom": 1.8, "centre_eV": -6.37, "lower_mark_eV": -10.4, "upper_mark_eV": -3.8}, "O 2p": {"electrons_per_atom": 4.8, "centre_eV": -2.8, "lower_mark_eV": -6.5, "upper_mark_eV": -0.3}, "N 2p": {"electrons_per_atom": 4.0, "centre_eV": -4.91, "lower_mark_eV": -10.6, "upper_mark_eV": -0.5}, "H 1s": {"electrons_per_atom": 0.4, "centre_eV": -7.13, "lower_mark_eV": -9.6, "upper_mark_eV": -4.2}}, "shares_within_0.3_eV_of_the_valence_band_top_percent": {"O 2p": 65, "N 2p": 27, "Zn 3d": 4, "C 2p": 1, "the rest": 3}, "shares_within_0.3_eV_of_the_conduction_band_bottom_percent": {"C 2p": 56, "O 2p": 23, "N 2p": 14, "the rest": 6}, "shares_of_the_highest_filled_state_percent": {"O 2p": 67, "N 2p": 23, "Zn 3d": 6, "the rest": 3}, "shares_of_the_lowest_empty_state_percent": {"C 2p": 56, "O 2p": 22, "N 2p": 14, "the rest": 8}}, "ground_state": {"method": "r²SCAN+rVV10", "program": "our DFT code", "energy_above_hull_meV_per_atom": 0, "magnetic_order": "none"}, "notes_on_the_results": {"notes": ["What a shell has below the lowest energy that is counted, as in the 2s bands of N, O and F, is left out, so its count can be short. That limit may run through a band here, so the marks and centres of C 2p and N 2p may depend on it.", "The highest energy at which K 3p holds most of the states is −10.24 eV, and the next band begins 1.10 eV above that."]}, "run_times": {"this_property": ["Our DFT code, r²SCAN+rVV10 single point with density of states (59 atoms, 36 k-points, 441-point k-mesh for the density of states): 2.0 min on 16 vCPUs (AMD EPYC)."]}}